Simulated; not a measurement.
{"material": "amorphous Si₀.₉Y₀.₁O₁.₆₇N₀.₁₉ on GaN", "family": "amorphous insulators on GaN and silicon carbide", "design": {"channel": "GaN", "host": "Si", "guest": "Y", "share": 0.1, "nitrogen": 0.1}, "what": "one periodic stack of amorphous Si₀.₉Y₀.₁O₁.₆₇N₀.₁₉ and GaN(0001), with two interfaces", "formula": "Ga120Y4H18N128O79Si38", "method": "Quenched from the melt with the learned potential PET-MAD, and partly relaxed in r²SCAN with the channel's inner planes held. The barriers use this stack's line-up, HSE06 edges for the channel, and dielectric-dependent PBE0 edges for the vibrating glass. The channel is two mirrored halves, whose backs are capped with hydrogen and face each other across a gap.", "check_against_measurements": {"summary": "Barriers for holes were compared with 18 photoemission values from three groups, mostly of simple oxides on GaN. A change of insulator within one group's values was 0.63 eV off, against 1.03 eV for predicting no change, but among the metal oxides alone it was hardly better than predicting no change. Barriers for electrons failed the same check (1.6 eV off, no better than no change), and oxynitrides, the interface's own dipole and the other properties are unchecked.", "properties": {"barrier for holes": {"bar": "missed, with an error in a change of 0.63 eV, where 0.5 was allowed and predicting no change gives 1.03", "least_change_taken_as_resolved": "0.65 eV"}}, "failed": {"barrier for electrons": "an error in a change of 1.63 eV, against a bar of 0.50 and 1.60 for predicting no change"}}, "known_limit": "Against 12 measured cases on GaN and SiC, ten of this method's conduction edges were within about 0.8 eV, as often high as low. MgO's was about 3 eV too low, and that of an oxide of Al and Ti 1.5 eV too high. So a change in the barrier for electrons between insulators was no better than predicting none.", "caveats": ["By our own rule, a cell is partly crystallised if its cations' strongest Bragg peak is over half a perfect crystal's. Glassy ones have 0.15 to 0.4 of it, and some lie between.", "The hybrid's gaps of these glasses can miss those of real films by about 2 eV either way. Silica's is 9.9 eV against a measured 8.9 (Afanas'ev and Stesmans, 2000), and MgO's barriers on GaN are 2.3 eV for holes and 0.1 for electrons, against a measured 1.2 and 2.8 (Supardan and colleagues, 2019)."], "against_photoemission": "This very pair wasn't compared. In the check's SiO₂ on GaN, the barrier for holes is within 0.1 eV of the median of 2 series of measurements (whose values span 1.2 eV). Nitrogen moves the valence edge, and this design may miss by another amount.", "quench_ps": 13.8, "partly_crystallised": false, "strongest_bragg_peak_of_the_cations": 0.239, "barriers_ev": {"electrons": 3.812, "holes": 0.916}, "r2scan_gap_at_one_k_point_ev": 0.636, "largest_force_left_ev_angstrom": 0.017, "structure_from_learned_potential": {"lattice_angstrom": [[9.567, 5.524, 0.0], [-9.567, 5.524, 0.0], [0.0, 0.0, 48.684]], "sites_fractional": [["Ga", 0.006, 0.5087, 0.5751], ["Ga", 0.1806, 0.8294, 0.5797], ["Ga", 0.0052, 0.0002, 0.5756], ["Ga", 0.1699, 0.3318, 0.5789], ["Ga", 0.3428, 0.6685, 0.5771], ["Ga", 0.3344, 0.1641, 0.5748], ["Ga", 0.4989, 0.4959, 0.5769], ["Ga", 0.6765, 0.8578, 0.5779], ["Ga", 0.5034, 0.0065, 0.5738], ["Ga", 0.6715, 0.3351, 0.5714], ["Ga", 0.8346, 0.672, 0.5755], ["Ga", 0.8458, 0.1757, 0.5747], ["N", 0.1776, 0.6684, 0.5628], ["N", 0.3339, 0.9993, 0.5625], ["N", 0.1686, 0.1676, 0.5626], ["N", 0.3365, 0.4995, 0.5638], ["N", 0.5053, 0.8386, 0.5632], ["N", 0.5052, 0.3355, 0.5626], ["N", 0.6649, 0.6761, 0.5661], ["N", 0.8403, 0.0056, 0.5615], ["N", 0.6772, 0.1733, 0.5617], ["N", 0.8339, 0.5041, 0.562], ["N", 0.0101, 0.8318, 0.5649], ["N", 0.0116, 0.3448, 0.5632], ["Ga", 0.1689, 0.6679, 0.5232], ["Ga", 0.3321, 0.999, 0.5229], ["Ga", 0.1663, 0.1673, 0.5231], ["Ga", 0.3326, 0.4996, 0.5237], ["Ga", 0.5006, 0.833, 0.5231], ["Ga", 0.4998, 0.3338, 0.5223], ["Ga", 0.6656, 0.6684, 0.524], ["Ga", 0.8337, 0.9999, 0.5223], ["Ga", 0.6683, 0.1669, 0.5218], ["Ga", 0.8342, 0.501, 0.5221], ["Ga", 0.0028, 0.8336, 0.5239], ["Ga", 0.0027, 0.3354, 0.5232], ["N", 0.0, 0.5, 0.5098], ["N", 0.1667, 0.8333, 0.5098], ["N", 0.0, 0.0, 0.5098], ["N", 0.1667, 0.3333, 0.5098], ["N", 0.3333, 0.6667, 0.5098], ["N", 0.3333, 0.1667, 0.5098], ["N", 0.5, 0.5, 0.5098], ["N", 0.6667, 0.8333, 0.5098], ["N", 0.5, 0.0, 0.5098], ["N", 0.6667, 0.3333, 0.5098], ["N", 0.8333, 0.6667, 0.5098], ["N", 0.8333, 0.1667, 0.5098], ["Ga", 0.0, 0.5, 0.4696], ["Ga", 0.1667, 0.8333, 0.4696], ["Ga", 0.0, 0.0, 0.4696], ["Ga", 0.1667, 0.3333, 0.4696], ["Ga", 0.3333, 0.6667, 0.4696], ["Ga", 0.3333, 0.1667, 0.4696], ["Ga", 0.5, 0.5, 0.4696], ["Ga", 0.6667, 0.8333, 0.4696], ["Ga", 0.5, 0.0, 0.4696], ["Ga", 0.6667, 0.3333, 0.4696], ["Ga", 0.8333, 0.6667, 0.4696], ["Ga", 0.8333, 0.1667, 0.4696], ["N", 0.1667, 0.6667, 0.4565], ["N", 0.3333, 1.0, 0.4565], ["N", 0.1667, 0.1667, 0.4565], ["N", 0.3333, 0.5, 0.4565], ["N", 0.5, 0.8333, 0.4565], ["N", 0.5, 0.3333, 0.4565], ["N", 0.6667, 0.6667, 0.4565], ["N", 0.8333, 1.0, 0.4565], ["N", 0.6667, 0.1667, 0.4565], ["N", 0.8333, 0.5, 0.4565], ["N", 0.0, 0.8333, 0.4565], ["N", 1.0, 0.3333, 0.4565], ["Ga", 0.1667, 0.6667, 0.4163], ["Ga", 0.3333, 1.0, 0.4163], ["Ga", 0.1667, 0.1667, 0.4163], ["Ga", 0.3333, 0.5, 0.4163], ["Ga", 0.5, 0.8333, 0.4163], ["Ga", 0.5, 0.3333, 0.4163], ["Ga", 0.6667, 0.6667, 0.4163], ["Ga", 0.8333, 1.0, 0.4163], ["Ga", 0.6667, 0.1667, 0.4163], ["Ga", 0.8333, 0.5, 0.4163], ["Ga", 0.0, 0.8333, 0.4163], ["Ga", 1.0, 0.3333, 0.4163], ["N", 0.0, 0.5, 0.4031], ["N", 0.1667, 0.8333, 0.4031], ["N", 0.0, 0.0, 0.4031], ["N", 0.1667, 0.3333, 0.4031], ["N", 0.3333, 0.6667, 0.4031], ["N", 0.3333, 0.1667, 0.4031], ["N", 0.5, 0.5, 0.4031], ["N", 0.6667, 0.8333, 0.4031], ["N", 0.5, 0.0, 0.4031], ["N", 0.6667, 0.3333, 0.4031], ["N", 0.8333, 0.6667, 0.4031], ["N", 0.8333, 0.1667, 0.4031], ["Ga", 0.0, 0.5, 0.3629], ["Ga", 0.1667, 0.8333, 0.3629], ["Ga", 0.0, 0.0, 0.3629], ["Ga", 0.1667, 0.3333, 0.3629], ["Ga", 0.3333, 0.6667, 0.3629], ["Ga", 0.3333, 0.1667, 0.3629], ["Ga", 0.5, 0.5, 0.3629], ["Ga", 0.6667, 0.8333, 0.3629], ["Ga", 0.5, 0.0, 0.3629], ["Ga", 0.6667, 0.3333, 0.3629], ["Ga", 0.8333, 0.6667, 0.3629], ["Ga", 0.8333, 0.1667, 0.3629], ["N", 0.1667, 0.6667, 0.3498], ["N", 0.3333, 1.0, 0.3498], ["N", 0.1667, 0.1667, 0.3498], ["N", 0.3333, 0.5, 0.3498], ["N", 0.5, 0.8333, 0.3498], ["N", 0.5, 0.3333, 0.3498], ["N", 0.6667, 0.6667, 0.3498], ["N", 0.8333, 1.0, 0.3498], ["N", 0.6667, 0.1667, 0.3498], ["N", 0.8333, 0.5, 0.3498], ["N", 0.0, 0.8333, 0.3498], ["N", 1.0, 0.3333, 0.3498], ["H", 0.3333, 1.0, 0.3288], ["H", 0.1667, 0.1667, 0.3288], ["H", 0.3333, 0.5, 0.3288], ["H", 0.5, 0.8333, 0.3288], ["H", 0.6667, 0.6667, 0.3288], ["H", 0.6667, 0.1667, 0.3288], ["H", 0.8333, 0.5, 0.3288], ["H", 0.0, 0.8333, 0.3288], ["H", 1.0, 0.3333, 0.3288], ["Ga", 0.0042, 0.5063, 0.0026], ["Ga", 0.177, 0.8347, 0.0027], ["Ga", 0.0049, 0.9999, 0.9953], ["Ga", 0.1356, 0.3287, 0.9962], ["Ga", 0.3443, 0.682, 0.9988], ["Ga", 0.3302, 0.1746, 0.0048], ["Ga", 0.4942, 0.499, 0.0026], ["Ga", 0.6595, 0.8235, 0.0005], ["Ga", 0.4946, 0.9947, 0.0021], ["Ga", 0.6604, 0.328, 0.0009], ["Ga", 0.8328, 0.674, 0.9987], ["Ga", 0.8494, 0.179, 0.9967], ["N", 0.1732, 0.6714, 0.0151], ["N", 0.3349, 0.0097, 0.0135], ["N", 0.1611, 0.1731, 0.0118], ["N", 0.3204, 0.4972, 0.0096], ["N", 0.5061, 0.8398, 0.0158], ["N", 0.4972, 0.3362, 0.0154], ["N", 0.6644, 0.6626, 0.0145], ["N", 0.8341, 0.9969, 0.009], ["N", 0.67, 0.1626, 0.011], ["N", 0.8283, 0.5025, 0.0109], ["N", 0.0071, 0.8359, 0.0116], ["N", 0.9933, 0.3395, 0.0173], ["Ga", 0.1676, 0.6665, 0.0544], ["Ga", 0.3338, 0.0008, 0.0545], ["Ga", 0.1638, 0.1679, 0.0528], ["Ga", 0.3291, 0.4989, 0.052], ["Ga", 0.5006, 0.8333, 0.0547], ["Ga", 0.5004, 0.3344, 0.0549], ["Ga", 0.667, 0.6666, 0.054], ["Ga", 0.8338, 0.0003, 0.0515], ["Ga", 0.6691, 0.1662, 0.0526], ["Ga", 0.833, 0.5008, 0.0527], ["Ga", 0.0005, 0.8342, 0.0527], ["Ga", 0.9997, 0.3336, 0.0551], ["N", 0.0, 0.5, 0.0665], ["N", 0.1667, 0.8333, 0.0665], ["N", 0.0, 0.0, 0.0665], ["N", 0.1667, 0.3333, 0.0665], ["N", 0.3333, 0.6667, 0.0665], ["N", 0.3333, 0.1667, 0.0665], ["N", 0.5, 0.5, 0.0665], ["N", 0.6667, 0.8333, 0.0665], ["N", 0.5, 0.0, 0.0665], ["N", 0.6667, 0.3333, 0.0665], ["N", 0.8333, 0.6667, 0.0665], ["N", 0.8333, 0.1667, 0.0665], ["Ga", 0.0, 0.5, 0.1067], ["Ga", 0.1667, 0.8333, 0.1067], ["Ga", 0.0, 0.0, 0.1067], ["Ga", 0.1667, 0.3333, 0.1067], ["Ga", 0.3333, 0.6667, 0.1067], ["Ga", 0.3333, 0.1667, 0.1067], ["Ga", 0.5, 0.5, 0.1067], ["Ga", 0.6667, 0.8333, 0.1067], ["Ga", 0.5, 0.0, 0.1067], ["Ga", 0.6667, 0.3333, 0.1067], ["Ga", 0.8333, 0.6667, 0.1067], ["Ga", 0.8333, 0.1667, 0.1067], ["N", 0.1667, 0.6667, 0.1198], ["N", 0.3333, 1.0, 0.1198], ["N", 0.1667, 0.1667, 0.1198], ["N", 0.3333, 0.5, 0.1198], ["N", 0.5, 0.8333, 0.1198], ["N", 0.5, 0.3333, 0.1198], ["N", 0.6667, 0.6667, 0.1198], ["N", 0.8333, 1.0, 0.1198], ["N", 0.6667, 0.1667, 0.1198], ["N", 0.8333, 0.5, 0.1198], ["N", 0.0, 0.8333, 0.1198], ["N", 1.0, 0.3333, 0.1198], ["Ga", 0.1667, 0.6667, 0.16], ["Ga", 0.3333, 1.0, 0.16], ["Ga", 0.1667, 0.1667, 0.16], ["Ga", 0.3333, 0.5, 0.16], ["Ga", 0.5, 0.8333, 0.16], ["Ga", 0.5, 0.3333, 0.16], ["Ga", 0.6667, 0.6667, 0.16], ["Ga", 0.8333, 1.0, 0.16], ["Ga", 0.6667, 0.1667, 0.16], ["Ga", 0.8333, 0.5, 0.16], ["Ga", 0.0, 0.8333, 0.16], ["Ga", 1.0, 0.3333, 0.16], ["N", 0.0, 0.5, 0.1732], ["N", 0.1667, 0.8333, 0.1732], ["N", 0.0, 0.0, 0.1732], ["N", 0.1667, 0.3333, 0.1732], ["N", 0.3333, 0.6667, 0.1732], ["N", 0.3333, 0.1667, 0.1732], ["N", 0.5, 0.5, 0.1732], ["N", 0.6667, 0.8333, 0.1732], ["N", 0.5, 0.0, 0.1732], ["N", 0.6667, 0.3333, 0.1732], ["N", 0.8333, 0.6667, 0.1732], ["N", 0.8333, 0.1667, 0.1732], ["Ga", 0.0, 0.5, 0.2134], ["Ga", 0.1667, 0.8333, 0.2134], ["Ga", 0.0, 0.0, 0.2134], ["Ga", 0.1667, 0.3333, 0.2134], ["Ga", 0.3333, 0.6667, 0.2134], ["Ga", 0.3333, 0.1667, 0.2134], ["Ga", 0.5, 0.5, 0.2134], ["Ga", 0.6667, 0.8333, 0.2134], ["Ga", 0.5, 0.0, 0.2134], ["Ga", 0.6667, 0.3333, 0.2134], ["Ga", 0.8333, 0.6667, 0.2134], ["Ga", 0.8333, 0.1667, 0.2134], ["N", 0.1667, 0.6667, 0.2265], ["N", 0.3333, 1.0, 0.2265], ["N", 0.1667, 0.1667, 0.2265], ["N", 0.3333, 0.5, 0.2265], ["N", 0.5, 0.8333, 0.2265], ["N", 0.5, 0.3333, 0.2265], ["N", 0.6667, 0.6667, 0.2265], ["N", 0.8333, 1.0, 0.2265], ["N", 0.6667, 0.1667, 0.2265], ["N", 0.8333, 0.5, 0.2265], ["N", 0.0, 0.8333, 0.2265], ["N", 1.0, 0.3333, 0.2265], ["H", 0.3333, 1.0, 0.2475], ["H", 0.1667, 0.1667, 0.2475], ["H", 0.3333, 0.5, 0.2475], ["H", 0.5, 0.8333, 0.2475], ["H", 0.6667, 0.6667, 0.2475], ["H", 0.6667, 0.1667, 0.2475], ["H", 0.8333, 0.5, 0.2475], ["H", 0.0, 0.8333, 0.2475], ["H", 1.0, 0.3333, 0.2475], ["N", 0.7037, 0.9209, 0.621], ["O", 0.5073, 0.4681, 0.9624], ["O", 0.6988, 0.1372, 0.6505], ["Si", 0.049, 0.9766, 0.7296], ["O", 0.2763, 0.4315, 0.8452], ["O", 0.2489, 0.8226, 0.6141], ["O", 0.6791, 0.8089, 0.7761], ["O", 0.2555, 0.5583, 0.7068], ["Si", 0.9742, 0.9929, 0.89], ["O", 0.6783, 0.7081, 0.7275], ["O", 0.074, 0.033, 0.9605], ["O", 0.6841, 0.6989, 0.8259], ["Si", 0.0237, 0.9794, 0.8304], ["O", 0.879, 0.8755, 0.9143], ["Si", 0.3279, 0.2374, 0.7397], ["Y", 0.7607, 0.6411, 0.8601], ["O", 0.2092, 0.3216, 0.6154], ["O", 0.5223, 0.7123, 0.9723], ["O", 0.2979, 0.3679, 0.7367], ["O", 0.3472, 0.542, 0.937], ["O", 0.7286, 0.2235, 0.8379], ["O", 0.6719, 0.1365, 0.8981], ["O", 0.3541, 0.1849, 0.6114], ["O", 0.4336, 0.2528, 0.7645], ["O", 0.6097, 0.3965, 0.8027], ["Si", 0.7728, 0.4492, 0.9154], ["O", 0.9004, 0.1874, 0.6101], ["Si", 0.6013, 0.9938, 0.6329], ["O", 0.4686, 0.9499, 0.9277], ["O", 0.463, 0.5055, 0.6977], ["O", 0.8234, 0.7505, 0.9653], ["Si", 0.7212, 0.0929, 0.7162], ["O", 0.5655, 0.2561, 0.9686], ["O", 0.6324, 0.678, 0.9266], ["O", 0.836, 0.3748, 0.6765], ["O", 0.2589, 0.9893, 0.8597], ["O", 0.2089, 0.6507, 0.6583], ["Si", 0.6091, 0.1211, 0.8175], ["Si", 0.1999, 0.6533, 0.6918], ["O", 0.5358, 0.564, 0.8708], ["Si", 0.7546, 0.2875, 0.7652], ["O", 0.3608, 0.042, 0.675], ["O", 0.8007, 0.6616, 0.7829], ["Si", 0.8791, 0.5345, 0.6854], ["O", 0.4206, 0.1156, 0.899], ["O", 0.6031, 0.3824, 0.9217], ["O", 0.7896, 0.6359, 0.613], ["Si", 0.5103, 0.0328, 0.898], ["O", 0.8452, 0.5613, 0.8286], ["Si", 0.8002, 0.7364, 0.9323], ["O", 0.0559, 0.5368, 0.9666], ["O", 0.4345, 0.7034, 0.8427], ["Si", 0.4148, 0.2075, 0.678], ["O", 0.5757, 0.2852, 0.6679], ["Si", 0.7654, 0.7786, 0.7996], ["O", 0.3108, 0.8141, 0.7008], ["O", 0.8726, 0.1484, 0.7023], ["Si", 0.444, 0.8512, 0.8424], ["Si", 0.5048, 0.6069, 0.9474], ["O", 0.6799, 0.9546, 0.7341], ["O", 0.6727, 0.162, 0.7856], ["Si", 0.2895, 0.9784, 0.8275], ["O", 0.9096, 0.6187, 0.6567], ["Si", 0.4556, 0.2633, 0.7982], ["O", 0.3463, 0.8374, 0.9748], ["Si", 0.4002, 0.5687, 0.8616], ["O", 0.9343, 0.1137, 0.8866], ["Si", 0.0093, 0.1564, 0.6869], ["O", 0.97, 0.9808, 0.6122], ["O", 0.8094, 0.4376, 0.8844], ["Si", 0.3195, 0.8554, 0.9418], ["Si", 0.2944, 0.4341, 0.7068], ["O", 0.9963, 0.5718, 0.6092], ["Si", 0.2563, 0.2797, 0.8392], ["N", 0.9531, 0.8957, 0.8606], ["O", 0.461, 0.9179, 0.8733], ["O", 0.9018, 0.9342, 0.7454], ["O", 0.181, 0.0987, 0.746], ["O", 0.3841, 0.6809, 0.6152], ["Si", 0.5017, 0.3209, 0.9477], ["O", 0.5413, 0.0478, 0.6092], ["O", 0.2263, 0.9311, 0.9443], ["Si", 0.3406, 0.308, 0.6259], ["O", 0.0867, 0.4359, 0.9197], ["Si", 0.7103, 0.287, 0.6548], ["O", 0.155, 0.3081, 0.6904], ["O", 0.1484, 0.9618, 0.8139], ["N", 0.9808, 0.2609, 0.9663], ["O", 0.3342, 0.2098, 0.9466], ["O", 0.0412, 0.0404, 0.7], ["Si", 0.288, 0.1051, 0.8824], ["Si", 0.1892, 0.0571, 0.9382], ["Y", 0.6168, 0.6824, 0.6325], ["O", 0.5772, 0.0452, 0.6993], ["O", 0.0569, 0.8372, 0.7287], ["O", 0.6743, 0.6963, 0.6721], ["O", 0.3386, 0.2913, 0.8109], ["Si", 0.2446, 0.5682, 0.9164], ["O", 0.3421, 0.2747, 0.6587], ["Si", 0.4293, 0.9458, 0.6831], ["O", 0.7478, 0.3829, 0.6264], ["Si", 0.775, 0.5137, 0.7996], ["O", 0.3257, 0.2462, 0.8657], ["O", 0.8339, 0.6186, 0.9204], ["Y", 0.8469, 0.2519, 0.8747], ["Si", 0.7329, 0.8527, 0.7452], ["O", 0.3057, 0.5828, 0.8865], ["O", 0.9521, 0.105, 0.6562], ["O", 0.9068, 0.9249, 0.8059], ["N", 0.1495, 0.0595, 0.9044], ["Si", 0.8656, 0.5538, 0.6264], ["O", 0.0338, 0.5972, 0.7016], ["N", 0.7589, 0.5486, 0.7047], ["Si", 0.6394, 0.6062, 0.6999], ["O", 0.0972, 0.1522, 0.8345], ["O", 0.2422, 0.7076, 0.9262], ["Si", 0.9866, 0.396, 0.9475], ["O", 0.3074, 0.8415, 0.8271], ["Y", 0.89, 0.6472, 0.7421], ["Si", 0.3162, 0.7569, 0.6345], ["O", 0.3962, 0.2299, 0.7104], ["N", 0.4474, 0.119, 0.8145], ["O", 0.75, 0.2292, 0.7352], ["N", 0.8354, 0.4531, 0.7724], ["O", 0.5743, 0.9624, 0.8237], ["O", 0.8373, 0.379, 0.9366], ["N", 0.462, 0.8801, 0.6535], ["Si", 0.8884, 0.0528, 0.6258], ["O", 0.481, 0.4639, 0.6163]]}, "structure_after_r2scan": {"lattice_angstrom": [[9.567, 5.524, 0.0], [-9.567, 5.524, 0.0], [0.0, 0.0, 48.684]], "sites_fractional": [["Ga", 0.0003, 0.5053, 0.5759], ["Ga", 0.1763, 0.8274, 0.5797], ["Ga", 0.0006, 0.9971, 0.5757], ["Ga", 0.1662, 0.3288, 0.5786], ["Ga", 0.3374, 0.6649, 0.577], ["Ga", 0.3306, 0.1609, 0.5745], ["Ga", 0.4949, 0.4919, 0.5772], ["Ga", 0.6716, 0.8541, 0.5784], ["Ga", 0.4995, 0.0025, 0.5736], ["Ga", 0.6677, 0.3322, 0.5727], ["Ga", 0.8298, 0.6684, 0.576], ["Ga", 0.8418, 0.1723, 0.5749], ["N", 0.1718, 0.6646, 0.5631], ["N", 0.3303, 0.9961, 0.5623], ["N", 0.1644, 0.1642, 0.5625], ["N", 0.3332, 0.4966, 0.5638], ["N", 0.5009, 0.8346, 0.5631], ["N", 0.5021, 0.3328, 0.5626], ["N", 0.6606, 0.6726, 0.5659], ["N", 0.8357, 0.0023, 0.5615], ["N", 0.6732, 0.1705, 0.5621], ["N", 0.8297, 0.501, 0.5621], ["N", 0.0056, 0.8287, 0.565], ["N", 0.0076, 0.3419, 0.5635], ["Ga", 0.168, 0.6672, 0.5234], ["Ga", 0.3317, 0.9985, 0.5228], ["Ga", 0.1656, 0.1667, 0.523], ["Ga", 0.3324, 0.4993, 0.5237], ["Ga", 0.5003, 0.8326, 0.5232], ["Ga", 0.5, 0.3337, 0.5225], ["Ga", 0.665, 0.6681, 0.5242], ["Ga", 0.8331, 0.9995, 0.5225], ["Ga", 0.6681, 0.1671, 0.5222], ["Ga", 0.8335, 0.5005, 0.5224], ["Ga", 0.0022, 0.833, 0.5241], ["Ga", 0.0024, 0.3352, 0.5234], ["N", 0.0, 0.5, 0.5098], ["N", 0.1667, 0.8333, 0.5098], ["N", 0.0, 0.0, 0.5098], ["N", 0.1667, 0.3333, 0.5098], ["N", 0.3333, 0.6667, 0.5098], ["N", 0.3333, 0.1667, 0.5098], ["N", 0.5, 0.5, 0.5098], ["N", 0.6667, 0.8333, 0.5098], ["N", 0.5, 0.0, 0.5098], ["N", 0.6667, 0.3333, 0.5098], ["N", 0.8333, 0.6667, 0.5098], ["N", 0.8333, 0.1667, 0.5098], ["Ga", 0.0, 0.5, 0.4696], ["Ga", 0.1667, 0.8333, 0.4696], ["Ga", 0.0, 0.0, 0.4696], ["Ga", 0.1667, 0.3333, 0.4696], ["Ga", 0.3333, 0.6667, 0.4696], ["Ga", 0.3333, 0.1667, 0.4696], ["Ga", 0.5, 0.5, 0.4696], ["Ga", 0.6667, 0.8333, 0.4696], ["Ga", 0.5, 0.0, 0.4696], ["Ga", 0.6667, 0.3333, 0.4696], ["Ga", 0.8333, 0.6667, 0.4696], ["Ga", 0.8333, 0.1667, 0.4696], ["N", 0.1667, 0.6667, 0.4565], ["N", 0.3333, 1.0, 0.4565], ["N", 0.1667, 0.1667, 0.4565], ["N", 0.3333, 0.5, 0.4565], ["N", 0.5, 0.8333, 0.4565], ["N", 0.5, 0.3333, 0.4565], ["N", 0.6667, 0.6667, 0.4565], ["N", 0.8333, 1.0, 0.4565], ["N", 0.6667, 0.1667, 0.4565], ["N", 0.8333, 0.5, 0.4565], ["N", 0.0, 0.8333, 0.4565], ["N", 1.0, 0.3333, 0.4565], ["Ga", 0.1667, 0.6667, 0.4163], ["Ga", 0.3333, 1.0, 0.4163], ["Ga", 0.1667, 0.1667, 0.4163], ["Ga", 0.3333, 0.5, 0.4163], ["Ga", 0.5, 0.8333, 0.4163], ["Ga", 0.5, 0.3333, 0.4163], ["Ga", 0.6667, 0.6667, 0.4163], ["Ga", 0.8333, 1.0, 0.4163], ["Ga", 0.6667, 0.1667, 0.4163], ["Ga", 0.8333, 0.5, 0.4163], ["Ga", 0.0, 0.8333, 0.4163], ["Ga", 1.0, 0.3333, 0.4163], ["N", 0.0, 0.5, 0.4031], ["N", 0.1667, 0.8333, 0.4031], ["N", 0.0, 0.0, 0.4031], ["N", 0.1667, 0.3333, 0.4031], ["N", 0.3333, 0.6667, 0.4031], ["N", 0.3333, 0.1667, 0.4031], ["N", 0.5, 0.5, 0.4031], ["N", 0.6667, 0.8333, 0.4031], ["N", 0.5, 0.0, 0.4031], ["N", 0.6667, 0.3333, 0.4031], ["N", 0.8333, 0.6667, 0.4031], ["N", 0.8333, 0.1667, 0.4031], ["Ga", 0.0, 0.5, 0.3629], ["Ga", 0.1667, 0.8333, 0.3629], ["Ga", 0.0, 0.0, 0.3629], ["Ga", 0.1667, 0.3333, 0.3629], ["Ga", 0.3333, 0.6667, 0.3629], ["Ga", 0.3333, 0.1667, 0.3629], ["Ga", 0.5, 0.5, 0.3629], ["Ga", 0.6667, 0.8333, 0.3629], ["Ga", 0.5, 0.0, 0.3629], ["Ga", 0.6667, 0.3333, 0.3629], ["Ga", 0.8333, 0.6667, 0.3629], ["Ga", 0.8333, 0.1667, 0.3629], ["N", 0.1667, 0.6667, 0.3498], ["N", 0.3333, 1.0, 0.3498], ["N", 0.1667, 0.1667, 0.3498], ["N", 0.3333, 0.5, 0.3498], ["N", 0.5, 0.8333, 0.3498], ["N", 0.5, 0.3333, 0.3498], ["N", 0.6667, 0.6667, 0.3498], ["N", 0.8333, 1.0, 0.3498], ["N", 0.6667, 0.1667, 0.3498], ["N", 0.8333, 0.5, 0.3498], ["N", 0.0, 0.8333, 0.3498], ["N", 1.0, 0.3333, 0.3498], ["H", 0.3333, 1.0, 0.3288], ["H", 0.1667, 0.1667, 0.3288], ["H", 0.3333, 0.5, 0.3288], ["H", 0.5, 0.8333, 0.3288], ["H", 0.6667, 0.6667, 0.3288], ["H", 0.6667, 0.1667, 0.3288], ["H", 0.8333, 0.5, 0.3288], ["H", 0.0, 0.8333, 0.3288], ["H", 1.0, 0.3333, 0.3288], ["Ga", 0.0029, 0.501, 0.0031], ["Ga", 0.1773, 0.8307, 0.0008], ["Ga", 0.0061, 0.9985, 0.9952], ["Ga", 0.1353, 0.322, 0.9961], ["Ga", 0.3361, 0.6757, 0.9985], ["Ga", 0.3429, 0.1748, 0.0024], ["Ga", 0.4932, 0.4988, 0.0022], ["Ga", 0.6567, 0.8189, 0.0], ["Ga", 0.4949, 0.9933, 0.0027], ["Ga", 0.6543, 0.3239, 0.0007], ["Ga", 0.8322, 0.669, 0.9985], ["Ga", 0.8489, 0.1737, 0.9973], ["N", 0.1685, 0.6675, 0.0157], ["N", 0.3345, 0.0046, 0.0136], ["N", 0.1682, 0.1699, 0.0109], ["N", 0.3196, 0.4953, 0.0099], ["N", 0.5023, 0.8349, 0.0149], ["N", 0.4998, 0.3402, 0.0164], ["N", 0.6651, 0.661, 0.0143], ["N", 0.8326, 0.9922, 0.0094], ["N", 0.6691, 0.1617, 0.0108], ["N", 0.8262, 0.4968, 0.0108], ["N", 0.0065, 0.8326, 0.0111], ["N", 0.9938, 0.3349, 0.0176], ["Ga", 0.1672, 0.6667, 0.0544], ["Ga", 0.3327, 0.0002, 0.0541], ["Ga", 0.1658, 0.1679, 0.052], ["Ga", 0.3287, 0.4985, 0.0517], ["Ga", 0.5003, 0.8327, 0.0542], ["Ga", 0.5001, 0.3347, 0.0552], ["Ga", 0.6668, 0.666, 0.0537], ["Ga", 0.8336, 0.9991, 0.0514], ["Ga", 0.6692, 0.1664, 0.0526], ["Ga", 0.8323, 0.5001, 0.0524], ["Ga", 0.001, 0.8339, 0.0521], ["Ga", 0.0001, 0.3335, 0.0552], ["N", 0.0, 0.5, 0.0665], ["N", 0.1667, 0.8333, 0.0665], ["N", 0.0, 0.0, 0.0665], ["N", 0.1667, 0.3333, 0.0665], ["N", 0.3333, 0.6667, 0.0665], ["N", 0.3333, 0.1667, 0.0665], ["N", 0.5, 0.5, 0.0665], ["N", 0.6667, 0.8333, 0.0665], ["N", 0.5, 0.0, 0.0665], ["N", 0.6667, 0.3333, 0.0665], ["N", 0.8333, 0.6667, 0.0665], ["N", 0.8333, 0.1667, 0.0665], ["Ga", 0.0, 0.5, 0.1067], ["Ga", 0.1667, 0.8333, 0.1067], ["Ga", 0.0, 0.0, 0.1067], ["Ga", 0.1667, 0.3333, 0.1067], ["Ga", 0.3333, 0.6667, 0.1067], ["Ga", 0.3333, 0.1667, 0.1067], ["Ga", 0.5, 0.5, 0.1067], ["Ga", 0.6667, 0.8333, 0.1067], ["Ga", 0.5, 0.0, 0.1067], ["Ga", 0.6667, 0.3333, 0.1067], ["Ga", 0.8333, 0.6667, 0.1067], ["Ga", 0.8333, 0.1667, 0.1067], ["N", 0.1667, 0.6667, 0.1198], ["N", 0.3333, 1.0, 0.1198], ["N", 0.1667, 0.1667, 0.1198], ["N", 0.3333, 0.5, 0.1198], ["N", 0.5, 0.8333, 0.1198], ["N", 0.5, 0.3333, 0.1198], ["N", 0.6667, 0.6667, 0.1198], ["N", 0.8333, 1.0, 0.1198], ["N", 0.6667, 0.1667, 0.1198], ["N", 0.8333, 0.5, 0.1198], ["N", 0.0, 0.8333, 0.1198], ["N", 1.0, 0.3333, 0.1198], ["Ga", 0.1667, 0.6667, 0.16], ["Ga", 0.3333, 1.0, 0.16], ["Ga", 0.1667, 0.1667, 0.16], ["Ga", 0.3333, 0.5, 0.16], ["Ga", 0.5, 0.8333, 0.16], ["Ga", 0.5, 0.3333, 0.16], ["Ga", 0.6667, 0.6667, 0.16], ["Ga", 0.8333, 1.0, 0.16], ["Ga", 0.6667, 0.1667, 0.16], ["Ga", 0.8333, 0.5, 0.16], ["Ga", 0.0, 0.8333, 0.16], ["Ga", 1.0, 0.3333, 0.16], ["N", 0.0, 0.5, 0.1732], ["N", 0.1667, 0.8333, 0.1732], ["N", 0.0, 0.0, 0.1732], ["N", 0.1667, 0.3333, 0.1732], ["N", 0.3333, 0.6667, 0.1732], ["N", 0.3333, 0.1667, 0.1732], ["N", 0.5, 0.5, 0.1732], ["N", 0.6667, 0.8333, 0.1732], ["N", 0.5, 0.0, 0.1732], ["N", 0.6667, 0.3333, 0.1732], ["N", 0.8333, 0.6667, 0.1732], ["N", 0.8333, 0.1667, 0.1732], ["Ga", 0.0, 0.5, 0.2134], ["Ga", 0.1667, 0.8333, 0.2134], ["Ga", 0.0, 0.0, 0.2134], ["Ga", 0.1667, 0.3333, 0.2134], ["Ga", 0.3333, 0.6667, 0.2134], ["Ga", 0.3333, 0.1667, 0.2134], ["Ga", 0.5, 0.5, 0.2134], ["Ga", 0.6667, 0.8333, 0.2134], ["Ga", 0.5, 0.0, 0.2134], ["Ga", 0.6667, 0.3333, 0.2134], ["Ga", 0.8333, 0.6667, 0.2134], ["Ga", 0.8333, 0.1667, 0.2134], ["N", 0.1667, 0.6667, 0.2265], ["N", 0.3333, 1.0, 0.2265], ["N", 0.1667, 0.1667, 0.2265], ["N", 0.3333, 0.5, 0.2265], ["N", 0.5, 0.8333, 0.2265], ["N", 0.5, 0.3333, 0.2265], ["N", 0.6667, 0.6667, 0.2265], ["N", 0.8333, 1.0, 0.2265], ["N", 0.6667, 0.1667, 0.2265], ["N", 0.8333, 0.5, 0.2265], ["N", 0.0, 0.8333, 0.2265], ["N", 1.0, 0.3333, 0.2265], ["H", 0.3333, 1.0, 0.2475], ["H", 0.1667, 0.1667, 0.2475], ["H", 0.3333, 0.5, 0.2475], ["H", 0.5, 0.8333, 0.2475], ["H", 0.6667, 0.6667, 0.2475], ["H", 0.6667, 0.1667, 0.2475], ["H", 0.8333, 0.5, 0.2475], ["H", 0.0, 0.8333, 0.2475], ["H", 1.0, 0.3333, 0.2475], ["N", 0.6908, 0.9123, 0.6208], ["O", 0.4845, 0.4488, 0.9616], ["O", 0.6803, 0.1274, 0.6511], ["Si", 0.0251, 0.9501, 0.7291], ["O", 0.2434, 0.4028, 0.8462], ["O", 0.2339, 0.8125, 0.6145], ["O", 0.6506, 0.7916, 0.7759], ["O", 0.2346, 0.5381, 0.7055], ["Si", 0.9553, 0.963, 0.8888], ["O", 0.6208, 0.6838, 0.7268], ["O", 0.0544, 0.0182, 0.9593], ["O", 0.6529, 0.6913, 0.8263], ["Si", 0.9974, 0.9559, 0.8293], ["O", 0.8624, 0.8416, 0.9127], ["Si", 0.2952, 0.2153, 0.7398], ["Y", 0.7299, 0.6347, 0.8598], ["O", 0.1984, 0.3121, 0.615], ["O", 0.5226, 0.7015, 0.9719], ["O", 0.2761, 0.3525, 0.7368], ["O", 0.3368, 0.5442, 0.9367], ["O", 0.6959, 0.1922, 0.8374], ["O", 0.649, 0.0928, 0.8973], ["O", 0.3459, 0.1773, 0.611], ["O", 0.3996, 0.2252, 0.7641], ["O", 0.5774, 0.3728, 0.8015], ["Si", 0.7627, 0.4162, 0.9174], ["O", 0.8877, 0.1784, 0.6105], ["Si", 0.5869, 0.9839, 0.6332], ["O", 0.4428, 0.9213, 0.9264], ["O", 0.4391, 0.4782, 0.6962], ["O", 0.8151, 0.7177, 0.9635], ["Si", 0.7067, 0.0831, 0.7167], ["O", 0.511, 0.2262, 0.9726], ["O", 0.6189, 0.6499, 0.9257], ["O", 0.8137, 0.3655, 0.6775], ["O", 0.2318, 0.962, 0.858], ["O", 0.1936, 0.6391, 0.6579], ["Si", 0.5786, 0.0946, 0.8163], ["Si", 0.1821, 0.6378, 0.6915], ["O", 0.5035, 0.5426, 0.8709], ["Si", 0.7324, 0.2738, 0.7655], ["O", 0.344, 0.0243, 0.6748], ["O", 0.7682, 0.6415, 0.784], ["Si", 0.8605, 0.5261, 0.6867], ["O", 0.4028, 0.0895, 0.8967], ["O", 0.5929, 0.349, 0.9244], ["O", 0.7771, 0.626, 0.6128], ["Si", 0.4862, 0.0003, 0.8962], ["O", 0.8021, 0.5384, 0.8301], ["Si", 0.7865, 0.7042, 0.9308], ["O", 0.0607, 0.5233, 0.9677], ["O", 0.3984, 0.6725, 0.8403], ["Si", 0.3908, 0.188, 0.6783], ["O", 0.5542, 0.2716, 0.6693], ["Si", 0.7359, 0.7619, 0.7995], ["O", 0.2963, 0.7969, 0.7009], ["O", 0.8547, 0.1411, 0.7013], ["Si", 0.4122, 0.8224, 0.8402], ["Si", 0.4924, 0.594, 0.9466], ["O", 0.681, 0.9512, 0.7348], ["O", 0.6463, 0.1441, 0.7848], ["Si", 0.2609, 0.9524, 0.8258], ["O", 0.8876, 0.6066, 0.6574], ["Si", 0.4244, 0.2378, 0.7976], ["O", 0.3256, 0.8155, 0.974], ["Si", 0.3681, 0.545, 0.861], ["O", 0.9168, 0.0844, 0.8873], ["Si", 0.9871, 0.1376, 0.6872], ["O", 0.958, 0.9724, 0.6118], ["O", 0.8062, 0.3856, 0.8888], ["Si", 0.2952, 0.8343, 0.9412], ["Si", 0.2735, 0.4142, 0.7064], ["O", 0.9795, 0.5546, 0.6105], ["Si", 0.2293, 0.2543, 0.8393], ["N", 0.9279, 0.8701, 0.8591], ["O", 0.4305, 0.8859, 0.8714], ["O", 0.8676, 0.8682, 0.744], ["O", 0.1422, 0.083, 0.7461], ["O", 0.3718, 0.6725, 0.6151], ["Si", 0.4754, 0.2999, 0.9472], ["O", 0.5252, 0.0349, 0.6094], ["O", 0.211, 0.9186, 0.9462], ["Si", 0.3287, 0.2974, 0.6259], ["O", 0.0721, 0.4164, 0.9208], ["Si", 0.6895, 0.2762, 0.6558], ["O", 0.1354, 0.2846, 0.6906], ["O", 0.1199, 0.9371, 0.8124], ["N", 0.9795, 0.2471, 0.9673], ["O", 0.3111, 0.196, 0.9423], ["O", 0.0043, 0.0122, 0.7004], ["Si", 0.2675, 0.078, 0.881], ["Si", 0.168, 0.0382, 0.9368], ["Y", 0.5974, 0.6721, 0.6336], ["O", 0.5598, 0.0277, 0.7003], ["O", 0.0562, 0.8248, 0.7283], ["O", 0.6526, 0.6785, 0.6727], ["O", 0.3096, 0.2684, 0.8107], ["Si", 0.2238, 0.5548, 0.916], ["O", 0.321, 0.2554, 0.6582], ["Si", 0.4139, 0.9301, 0.6835], ["O", 0.7268, 0.3717, 0.6271], ["Si", 0.7417, 0.4923, 0.8001], ["O", 0.303, 0.2203, 0.8649], ["O", 0.8156, 0.5852, 0.918], ["Y", 0.8212, 0.2077, 0.8728], ["Si", 0.702, 0.8253, 0.7447], ["O", 0.2793, 0.5668, 0.8859], ["O", 0.935, 0.0891, 0.6563], ["O", 0.8804, 0.9066, 0.8049], ["N", 0.1287, 0.0277, 0.903], ["Si", 0.849, 0.5419, 0.6271], ["O", 0.0179, 0.5847, 0.7012], ["N", 0.7451, 0.5459, 0.7069], ["Si", 0.6137, 0.5873, 0.7005], ["O", 0.0703, 0.1276, 0.8344], ["O", 0.209, 0.6888, 0.9251], ["Si", 0.9808, 0.3804, 0.9492], ["O", 0.2763, 0.8141, 0.8249], ["Y", 0.8801, 0.6445, 0.7446], ["Si", 0.3022, 0.7468, 0.6346], ["O", 0.3596, 0.2022, 0.7103], ["N", 0.4179, 0.0935, 0.8132], ["O", 0.7334, 0.2185, 0.7354], ["N", 0.8108, 0.4387, 0.7735], ["O", 0.5425, 0.9342, 0.8215], ["O", 0.8251, 0.3638, 0.943], ["N", 0.4488, 0.8672, 0.6537], ["Si", 0.8749, 0.0423, 0.6257], ["O", 0.4692, 0.4548, 0.6165]]}, "definitions": "The barrier for holes is the channel's valence edge less the insulator's, and that for electrons is the insulator's conduction edge less the channel's. By our own rule, the glass's valence edge passes over one filled level for every 20 anions, which in oxides usually puts it 0.2 to 0.7 eV under the highest, and with nitrogen can put it further. Its conduction edge passes over up to as many empty levels that are spread over fewer than ten atoms.", "run_times": ["r²SCAN and HSE06 on the channel's crystal (4 atoms): 11 s on 16 vCPUs (Intel Xeon).", "melt, quench and vibrations of the glass with PET-MAD, 6 runs (114 atoms): 2,465 to 4,131 s each on 4 vCPUs (AMD EPYC).", "r²SCAN relaxation of the glass in the DFT code, 6 runs (114 atoms): 252 to 622 s each on 16 vCPUs (Intel Xeon).", "levels of the glass in the DFT code, once with HSE06 and twice with dielectric-dependent PBE0, 6 runs (114 atoms): 255 to 846 s each on 16 vCPUs (Intel Xeon).", "melt and quench of the insulator on the channel with PET-MAD, 10 runs (297 atoms): 1,230 to 1,761 s each on 16 vCPUs (AMD EPYC).", "r²SCAN relaxation of the stack in the DFT code, 10 runs (387 atoms): 544 to 1,233 s each on 16 vCPUs (Intel Xeon)."]}